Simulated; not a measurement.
{"formula": "C10H12AgF4N2NbO3", "space_group": "Cmme", "property": "electric field gradients and quadrupole couplings", "method": {"name": "r²SCAN+rVV10", "program": "dft", "known_error": "In our tests on 74 crystals, 83 quadrupole couplings of various elements lay typically 10% from the measured ones, and within 25% four times in five, though small ones can be far off."}, "notes": ["The gradients are for atoms at rest. Vzz is the tensor's principal value of largest size. A coupling is the size of eQVzz/h, for the isotope's tabulated quadrupole moment Q (Stone, IAEA, INDC(NDS)-0833, 2021). A site's number counts its element's sites in the structure's order.", "Our tests had no ²H, and no ¹⁴N in a molecule. Where water or a CH₃, NH₃ or NH₄ group turns, a measured coupling is an average, and can be far smaller.", "The remaining notes are on the crystal's structure and ground state.", "r²SCAN+rVV10 puts Cu's and Ag's filled d levels too high, so such a compound's gap is typically 0.6 to 1.1 eV too narrow, and can close."], "caution": "Some of these results are doubtful; see the notes after them.", "values": {"sites": {"Ag": {"Vzz_1e21_V_per_m2": -23.5, "asymmetry": 0.05}, "Nb": {"Vzz_1e21_V_per_m2": -10.4, "asymmetry": 0.36, "Vzz_axis": "along c (towards a neighbouring O)", "isotope": "93Nb", "quadrupole_coupling_size_MHz": 80.1, "highest_NQR_line_MHz": 13.2}, "C1": {"Vzz_1e21_V_per_m2": 3.33, "asymmetry": 0.3}, "C2": {"Vzz_1e21_V_per_m2": 2.96, "asymmetry": 0.09}, "C3": {"Vzz_1e21_V_per_m2": 3.05, "asymmetry": 0.89}, "O1": {"Vzz_1e21_V_per_m2": -1.33, "asymmetry": 0.42, "isotope": "17O", "quadrupole_coupling_size_MHz": 0.822, "highest_NQR_line_MHz": 0.239}, "O2": {"Vzz_1e21_V_per_m2": -15.8, "asymmetry": 0.78, "isotope": "17O", "quadrupole_coupling_size_MHz": 9.76, "highest_NQR_line_MHz": 2.68}, "N": {"Vzz_1e21_V_per_m2": -6.31, "asymmetry": 0.21, "isotope": "14N", "quadrupole_coupling_size_MHz": 3.12, "highest_NQR_line_MHz": 2.5}, "H1": {"Vzz_1e21_V_per_m2": 4.39, "asymmetry": 0.1, "isotope": "2H", "quadrupole_coupling_size_MHz": 0.303, "highest_NQR_line_MHz": 0.235}, "H2": {"Vzz_1e21_V_per_m2": 3.96, "asymmetry": 0.13, "isotope": "2H", "quadrupole_coupling_size_MHz": 0.274, "highest_NQR_line_MHz": 0.214}, "H3": {"Vzz_1e21_V_per_m2": 2.81, "asymmetry": 0.07, "isotope": "2H", "quadrupole_coupling_size_MHz": 0.194, "highest_NQR_line_MHz": 0.149}, "H4": {"Vzz_1e21_V_per_m2": 2.76, "asymmetry": 0.08, "isotope": "2H", "quadrupole_coupling_size_MHz": 0.191, "highest_NQR_line_MHz": 0.147}, "F1": {"Vzz_1e21_V_per_m2": 5.17, "asymmetry": 0.32}, "F2": {"Vzz_1e21_V_per_m2": 4.36, "asymmetry": 0.44}}}, "structure": {"cell": {"a": 15.96, "b": 22.544, "c": 3.871}, "sites": [["Ag", "4e", 0.25, 0.25, 0], ["Nb", "4g", 0, 0.25, 0.4401], ["C", "8j", 0.25, 0.0326, 0], ["C", "16o", 0.1827, 0.0643, 0.8635], ["C", "16o", 0.1851, 0.1256, 0.8675], ["O", "4g", 0, 0.25, 0.9784], ["O", "8m", 0, 0.0512, 0.2183], ["N", "8j", 0.25, 0.1559, 0], ["H", "8m", 0, 0.049, 0.9697], ["H", "8m", 0, 0.0932, 0.2718], ["H", "16o", 0.1298, 0.0414, 0.7488], ["H", "16o", 0.1344, 0.1517, 0.7604], ["F", "8m", 0, 0.1642, 0.4915], ["F", "8n", 0.1201, 0.25, 0.495]], "relaxed_in": "r²SCAN+rVV10", "starting_structure": "a measured one from the Crystallography Open Database"}, "ground_state": {"method": "r²SCAN+rVV10", "program": "dft", "energy_above_hull_meV_per_atom": 194, "magnetic_order": "none"}, "notes_on_the_results": {"notes": ["By Löwdin's projections, Nb's d orbitals hold 2.81 electrons, and dxy + dx²−y² − (dxz + dyz)/2 − dz² is −0.25, with z along the axis of Vzz. These counts move charge from anions to cations, so they compare only between sites with like neighbours, and to about 0.03 electron. A positive imbalance makes Vzz more positive, but uneven p orbitals, which aren't counted, often outweigh it.", "Where the asymmetry is near 1, Vzz's sign and axis say little.", "The remaining notes are on the crystal's structure and ground state.", "The crystal's relaxation began in space group C2/m with 66 atoms in the primitive cell, and ended within 0.03 Å of the higher symmetry of space group Cmme."]}, "run_times": {"this_property": ["r²SCAN+rVV10 single point with electric field gradients (66 atoms, 64 k-points): 19 s on 16 vCPUs (AMD EPYC).", "r²SCAN+rVV10 single point (66 atoms, 64 k-points): 40 s on 16 vCPUs (AMD EPYC).", "Together these used 16 vCPU-minutes."]}}